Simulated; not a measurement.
{"formula": "YPtP", "space_group": "P-6m2", "property": "surface energy and work function", "of": {"face": "(1 0 -1 0)", "terminations": ["P, with Y at 1.18 Å beneath it as cut", "Pt, with Y at 1.18 Å beneath it as cut"]}, "method": {"name": "r²SCAN on a slab", "program": "dft", "known_error": "In our r²SCAN tests, work functions were 0.2 eV too low on average and up to 0.7 (37 faces of 16 crystals), and five elements' mean surface energies within 21% of measurement; compounds' are untested."}, "notes": ["The surface stress is rough: in our test on one face of a metal, it went from 0.8 to 1.9 N/m with the mesh and the thickness.", "The cut breaks 12.4 Pt–P (2.37 Å), 12.4 Y–P (3.07 Å) and 12.4 Y–Pt (3.07 Å) bonds per nm², for the two new faces together.", "The slab's two sides differ, so its energy and stress are their means, and any pair of numbers is in the order of the terminations.", "The slab is bare and stoichiometric. A learned potential (PET-OMat) chose its cut and starting positions, from which r²SCAN relaxed it, with its middle held. A reconstruction may have been missed, and no other thickness was tried.", "The values leave out spin–orbit coupling."], "values": {"mean_surface_energy_J_per_m2": 1.78, "work_function_eV": [4.89, 4.4], "mean_tensile_surface_stress_averaged_over_directions_N_per_m": 2.8, "outer_atoms_move_out_from_slab_middle_A": [{"P": -0.07}, {"Pt": -0.17}]}, "structure": {"cell": {"a": 4.101, "c": 3.92}, "sites": [["Y", "1a", 0, 0, 0], ["Pt", "1d", "1/3", "2/3", 0.5], ["P", "1f", "2/3", "1/3", 0.5]], "relaxed_in": "r²SCAN", "starting_structure": "a calculated one from the Materials Project", "slab": {"atoms": 12, "thickness_A": 14.2, "surface_cell": {"a": 3.92, "b": 4.1, "gamma": 90.0}}}, "ground_state": {"method": "r²SCAN", "program": "dft", "energy_above_hull_meV_per_atom": 0, "magnetic_order": "none"}, "notes_on_the_results": {"notes": ["Another cut of this face gives 1.81 J/m², as the mean of its two sides."]}, "run_times": {"this_property": ["The learned potential PET-OMat, first guess at the structure, which DFT may not use (3 atoms): 8 s on 4 vCPUs (AMD EPYC).", "The learned potential PET-OMat, screening and relaxations of candidate slabs, 3 runs (at most 112 atoms): from 25 s (1 face) to 1.7 min (12 faces) on 16 vCPUs (AMD EPYC), summing to 2.6 min.", "r²SCAN relaxation in a fixed cell, 4 runs (cell with vacuum): from 14 s (12 atoms, 90 k-points, 5 steps) to 60 s (24 atoms, 54 k-points, 5 steps) on 16 vCPUs (AMD EPYC), summing to 2.2 min.", "r²SCAN single point, 5 runs: from 14 s (6 atoms, 1,904 k-points) to 68 s (24 atoms, 112 k-points, cell with vacuum) on 16 vCPUs, summing to 2.7 min.", "r²SCAN single point, 2 runs (3 atoms): 43 s (3,724 k-points) and 91 s (4,900 k-points) on 4 vCPUs (AMD EPYC).", "Together these used 2.1 vCPU-hours.", "These runs were for 4 cuts of its faces together."]}}